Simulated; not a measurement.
{"formula": "Sc2PuCl6", "space_group": "C2/m", "property": "orbital make-up of the electronic states", "method": {"name": "r²SCAN+rVV10, with Löwdin's projections of the states", "program": "our DFT code", "known_error": "In our tests on 61 crystals, our DFT code and VASP agreed within 0.05 eV on a centre and 1 point on a share nine times in ten, but another choice of orbitals often changes a share by 10 to 60% of itself, and typically moves a centre by 0.1 eV, or by 0.3 for an early metal's d and 0.7 for a metal's p."}, "notes": ["Our DFT code projects the states on free atoms' orbitals, made orthogonal by Löwdin's method, and our own script averages over energy, so counts and shares are approximate.", "A shell's centre is the mean energy of the middle 80% of its filled states, over all its element's atoms, and its marks are the means around their 10% and 90% points. Its count includes its share of the bonds, so a formally empty shell has one too.", "In reality the 5f states of Pu are much changed by spin–orbit coupling and by correlation, which are left out, so their figures are only a rough guide.", "The shares of the highest filled and the lowest empty state are means over any states that are degenerate with them. Those within 0.3 eV can differ, since a flatter band nearby can outweigh that state.", "The rest of the states lies in shells that aren't named, such as most elements' outer s, or in no orbital, as between the atoms. Most metals' empty p shells aren't projected on, so their neighbours' counts and shares take in part of that weight.", "The d shells of Sc and Pu are wide enough to take in part of the neighbours' states, so their weight in the filled states can be too high.", "The remaining notes are on the crystal's structure and ground state.", "A partly filled 5f shell has several states in r²SCAN, and a calculation can end in one that is up to 0.1 eV per atom above the lowest, with another gap and another ranking of the magnetic orders.", "r²SCAN puts the filled 5f levels of plutonium too high and the empty ones too low, so the real gap may be much wider than r²SCAN's, as it was by 1.5 to 2 eV in our tests of three dioxides.", "r²SCAN+rVV10 can choose the wrong magnetic order, or give one to a crystal that really has none."], "caution": "The crystal's structure or ground state is in some doubt; see the notes after the results.", "values": {"filled_shells": {"Sc 3d": {"electrons_per_atom": 1.6, "centre_eV": -3.41, "lower_mark_eV": -6.6, "upper_mark_eV": -0.3}, "Pu 6d": {"electrons_per_atom": 1.8, "centre_eV": -3.8, "lower_mark_eV": -6.7, "upper_mark_eV": -0.5}, "Pu 5f": {"electrons_per_atom": 5.5, "centre_eV": -0.97, "lower_mark_eV": -2.0, "upper_mark_eV": -0.4}, "Cl 3p": {"electrons_per_atom": 5.3, "centre_eV": -5.49, "lower_mark_eV": -6.7, "upper_mark_eV": -4.5}}, "shares_within_0.3_eV_of_the_valence_band_top_percent": {"Sc 3d": 47, "Pu 5f": 19, "Pu 6d": 14, "Cl 3p": 13, "the rest": 6}, "shares_within_0.3_eV_of_the_conduction_band_bottom_percent": {"Pu 5f": 45, "Sc 3d": 38, "Pu 6d": 10, "Cl 3p": 4, "the rest": 2}, "shares_of_the_highest_filled_state_percent": {"Sc 3d": 56, "Cl 3p": 20, "Pu 6d": 18, "the rest": 6}, "shares_of_the_lowest_empty_state_percent": {"Sc 3d": 55, "Pu 5f": 26, "Pu 6d": 8, "Cl 3p": 6, "the rest": 4}}, "structure": {"cell": {"a": 14.366, "b": 3.59, "c": 9.028, "beta": 110.57}, "sites": [["Sc", "4i", 0.3465, 0, 0.6909], ["Pu", "2a", 0, 0, 0], ["Cl", "4i", 0.0293, 0, 0.3275], ["Cl", "4i", 0.2921, 0, 0.3745], ["Cl", "4i", 0.3439, 0, 0.97]], "relaxed_in": "r²SCAN+rVV10", "starting_structure": "a calculated one from the Alexandria database"}, "ground_state": {"method": "r²SCAN+rVV10", "program": "our DFT code", "energy_above_hull_meV_per_atom": 58, "magnetic_order": "antiferromagnetic"}, "notes_on_the_results": {"notes": ["Energies are from the valence-band top, and states are counted down to −12 eV, or −17 for Sc 3d, Pu 6d and Cl 3p. A shell may have gaps between its marks, so its centre is a mean and needn't be a level. Weight in a distant band can pull a mark far out, and the centre too.", "The remaining notes are on the crystal's structure and ground state.", "The ground state's moments on plutonium are the spins alone, without the orbital moments that spin–orbit coupling brings. The real moments on plutonium, and their order, may be quite different, or they may vanish."]}, "run_times": {"this_property": ["Our DFT code, r²SCAN+rVV10 single point with density of states (18 atoms, 9×9×9 k-mesh, 16×16×16 k-mesh for the density of states, spin-polarised): 11 min on 16 vCPUs (Intel Xeon)."]}}